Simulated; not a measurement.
{"property": "how strain changes a hop's barrier", "host": "zinc-blende GaP", "formula": "GaP", "defect": "an interstitial Be", "symbol": "Be_i", "method": "Plane-wave PAW DFT, in a supercell of 256 sites with one k-point away from Γ, Gaussian smearing of 0.01 eV and no symmetry, at 0 K and without vibrations, dispersion or spin–orbit coupling. The starts are the lowest form and the highest saddle of the lowest path for long-range travel that a search with elastic bands had found in r²SCAN, without strain and with an older build. r²SCAN relaxed the atoms to 0.005 eV/Å without strain, and to 0.01 at each strain of the series. The saddle, to twice those forces, came from a minimum-mode search that tested its curvature and order once but not its ends, and was mostly followed by relaxations across that mode and our own Newton steps along it. HSE06 and PBEsol each moved the atoms again, without strain. Each method has its own lattice and elastic constants, and its cutoff's middle is 450 eV in r²SCAN, 390 eV in HSE06 and 390 eV in PBEsol. Each relaxed cell was searched for lower electronic states. A strained one starts from the unstrained structure and magnetic order, so another form may come lower under strain. Dipoles come from the stress less the perfect supercell's, averaged over the defect's own symmetry. Charged formation energies have Kumagai and Oba's correction, with r²SCAN's static permittivity and its slope in the strain. Their dipoles take the band edge's own slope, in place of the program's estimated offset. A barrier is a plain difference of energies.", "known_error": "This kind missed its check against measurements. The main methods missed five measured migration volumes, all small, by 93% of their mean size on average. Only one was in a host with a gap, germanium, where r²SCAN has the right sign but over twice the size. No saddle's anisotropy was checked. A migration volume can depend on the supercell's size, mostly in oxides and Ge. In r²SCAN a larger supercell changed 13 of 77 migration volumes by over 10% and 0.5 Å³, with a median of 19% among those. Ten of them were among the 32 in oxides, and two among the five in Ge.", "definitions": "Strain and stress are positive in tension. The conventional cell's a lies along x and its b in the plane of x and y, and tensors are listed as xx, yy, zz, yz, xz and xy. The elastic dipole is minus the formation energy's slope in the strain, with the atoms' chemical potentials fixed. The relaxation volume is that energy's slope in the pressure, where 1 Å³ is 6.24 meV/GPa. It's the crystal's change of volume at a fixed number of sites. An atom's listed neighbours are only its nearest, and may leave out bonds that are over about a tenth longer. A charged defect's values depend on where its electrons go, and have the Fermi level tied to the valence band's top unless they name the conduction band. Where a strain splits either edge, dipoles and slopes take its mean. The barrier is the saddle's energy over the lowest form's, which needn't lie beside it, and leaves out the defect's formation. The migration dipole is the saddle's less the mean over the lowest form's orientations, and a positive migration volume means that pressure raises the barrier. Under biaxial strain the crystal is a film on the named plane with a free face, and under uniaxial stress a bar along the named direction with free sides, both by linear elasticity. Slopes are for the printed orientation under each equivalent plane or direction. The series takes at each sign the one that lowers the energy most, as if the defect could turn, and does so for the form and the saddle separately, so it gives the easiest copy of this hop, which needn't be enough for long-range travel. The barrier's slopes hold only while a strain splits the lowest form's orientations by less than kT.", "notes": ["This charge needn't be the stable one at a given Fermi level.", "The series has no value for the saddle at a biaxial strain of +2%, since its run didn't finish."], "host_crystal": {"space_group": "F-43m", "a_b_c_Å": {"r²SCAN": [5.452, 5.452, 5.452], "HSE06": [5.465, 5.465, 5.465], "PBEsol": [5.438, 5.438, 5.438]}, "volume_per_atom_Å3": {"r²SCAN": 20.26, "HSE06": 20.4, "PBEsol": 20.1}, "bulk_modulus_GPa": {"r²SCAN": 88, "HSE06": 88, "PBEsol": 85}, "elastic_constants_in_r²SCAN_GPa": {"C11": 142, "C12": 61, "C44": 73}, "band_gap_eV": {"r²SCAN": 1.85, "HSE06": 2.27, "PBEsol": 1.46}, "gap_under_pressure_meV_per_GPa": {"r²SCAN": -19.1, "HSE06": -20.1, "PBEsol": -21.1}}, "lowest_form": {"charge": 2, "net_spin_μB": 0, "structure_in_r²SCAN": {"point_group_within_0.04_Å": "-43m", "in_words": "One Be lies between the sites, with 4 P at 2.30 to 2.31 Å.", "nearest_atoms_Å": ["Be 0.00 0.00 0.00", "P -1.33 -1.33 1.33", "P 1.33 1.33 1.33", "P 1.33 -1.33 -1.33", "P -1.33 1.33 -1.33"]}, "Bader_charges_and_volumes_in_r²SCAN": "Be +1.64 e and 2.4 Å³; the perfect host's Ga +0.92 e and 14.7 Å³; the perfect host's P -0.92 e and 25.8 Å³", "elastic_dipole_eV": {"r²SCAN": [5.3, 5.3, 5.3, 0.0, 0.0, 0.0], "HSE06": [5.1, 5.1, 5.1, 0.0, 0.0, 0.0], "PBEsol": [5.2, 5.2, 5.2, 0.0, 0.0, 0.0]}, "relaxation_volume_Å3": {"r²SCAN": 9.7, "HSE06": 9.4, "PBEsol": 9.8}, "relaxation_volume_with_the_Fermi_level_at_the_conduction_band_Å3": {"r²SCAN": 3.6, "HSE06": 2.9, "PBEsol": 3.0}}, "saddle": {"charge": 2, "net_spin_μB": 0, "structure_in_r²SCAN": {"point_group_within_0.04_Å": "m", "in_words": "One Be lies between the sites, with 1 Ga at 2.22 Å, 2 P at 2.31 Å, 1 P at 2.46 Å and 2 Ga at 2.64 Å. The host's other largest moves are Ga by 0.40 Å.", "nearest_atoms_Å": ["Be 0.00 0.00 0.00", "Ga 1.22 -1.22 1.40", "P -0.33 -2.28 -0.18", "P 2.28 0.33 -0.18", "P -0.34 0.34 2.42", "Ga -1.82 -0.97 -1.65", "Ga 0.97 1.82 -1.65"]}, "Bader_charges_and_volumes_in_r²SCAN": "Be +1.60 e and 2.9 Å³", "elastic_dipole_eV": {"r²SCAN": [5.0, 5.0, 4.6, -1.7, 1.7, -1.8], "HSE06": [4.8, 4.8, 4.2, -1.7, 1.7, -1.9], "PBEsol": [4.5, 4.5, 4.1, -1.3, 1.3, -1.4]}, "relaxation_volume_Å3": {"r²SCAN": 8.8, "HSE06": 8.4, "PBEsol": 8.3}, "relaxation_volume_with_the_Fermi_level_at_the_conduction_band_Å3": {"r²SCAN": 2.7, "HSE06": 1.9, "PBEsol": 1.5}}, "hop": {"largest_moves_between_its_ends": "Be by (0.0, -2.7, -2.7) Å", "barrier_eV": {"r²SCAN": 0.97, "HSE06": 0.99, "PBEsol": 0.86}, "migration_dipole_eV": {"r²SCAN": [-0.4, -0.4, -0.8, -1.7, 1.7, -1.8], "HSE06": [-0.4, -0.4, -0.9, -1.7, 1.7, -1.9], "PBEsol": [-0.6, -0.6, -1.1, -1.3, 1.3, -1.4]}, "migration_volume_Å3": {"r²SCAN": -0.9, "HSE06": -1.0, "PBEsol": -1.5}, "slopes_of_the_barrier": {"meV_per_%_of_biaxial_strain": {"(0 0 1)": {"r²SCAN": 1, "HSE06": -1, "PBEsol": 3}, "(0 1 0), (1 0 0)": {"r²SCAN": 8, "HSE06": 10, "PBEsol": 12}}, "meV_per_%_of_strain_under_uniaxial_stress": {"[1 1 0]": {"r²SCAN": 19, "HSE06": 19, "PBEsol": 15}, "[1 -1 0]": {"r²SCAN": -18, "HSE06": -19, "PBEsol": -13}, "[1 0 -1], [0 1 1]": {"r²SCAN": 21, "HSE06": 22, "PBEsol": 19}, "[0 1 -1], [1 0 1]": {"r²SCAN": -13, "HSE06": -13, "PBEsol": -7}}}, "classical_rates_with_an_assumed_prefactor_of_1e13_per_s": {"at_400_°C": {"log10_of_hops_per_s": {"r²SCAN": 5.7, "HSE06": 5.6, "PBEsol": 6.6}, "factor_at_1_GPa_of_pressure": {"r²SCAN": 1.1, "HSE06": 1.1, "PBEsol": 1.2}, "range_of_the_methods_in_decades": 1.0}}}, "agreement_of_the_methods": "Each of the defect's volumes and slopes has 3 methods. Of the 10 that aren't close to zero, they agree on every sign, and their range is a median 25% of the largest size.", "series_in_r²SCAN": {"hydrostatic_pressure": {"volume_change_%": [-1.5, 0.0, 1.5], "pressure_GPa": [1.36, 0.0, -1.27], "lowest_form": {"mean_distance_from_Be_to_its_4_nearest_P_Å": [2.297, 2.305, 2.313]}, "saddle": {"mean_distance_from_Be_to_its_1_nearest_Ga_Å": [2.223, 2.219, 2.215]}, "barrier_eV": [0.964, 0.973, 0.98]}, "biaxial_strain_on_(0 0 1)_unless_another_is_named": {"strain_%": [-2.0, -1.0, 0.0, 1.0, 2.0], "stress_GPa": [-3.24, -1.57, 0.0, 1.46, 2.83], "volume_change_per_unit_strain": 1.15, "lowest_form": {"mean_distance_from_Be_to_its_4_nearest_P_Å": [2.292, 2.298, 2.305, 2.311, 2.317]}, "saddle": {"plane": ["(0 1 0)", "(0 1 0)", null, "(0 0 1)", null], "mean_distance_from_Be_to_its_1_nearest_Ga_Å": [2.232, 2.223, 2.219, 2.206, null]}, "barrier_eV": [0.938, 0.96, 0.973, 0.97, null]}, "uniaxial_stress_along_[1 1 0]_unless_another_is_named": {"strain_%": [-1.0, 0.0, 1.0], "stress_GPa": [-1.52, 0.0, 1.45], "volume_change_per_unit_strain": 0.56, "lowest_form": {"mean_distance_from_Be_to_its_4_nearest_P_Å": [2.302, 2.305, 2.308]}, "saddle": {"direction": ["[1 0 -1]", null, "[1 -1 0]"], "mean_distance_from_Be_to_its_1_nearest_Ga_Å": [2.218, 2.219, 2.21]}, "barrier_eV": [0.951, 0.973, 0.953]}}, "run_times": ["r²SCAN relaxation and search for lower states of the perfect supercell, in the DFT code (256 atoms): 176 s on 32 vCPUs (AMD EPYC).", "r²SCAN relaxation and search for lower states, in the DFT code (257 atoms): 292 s on 32 vCPUs (AMD EPYC 9755).", "r²SCAN relaxations and searches for lower states under strain of the perfect supercell, in the DFT code, 6 runs (256 atoms): 316 to 649 s each on 32 vCPUs (AMD EPYC).", "r²SCAN relaxations and searches for lower states under strain, in the DFT code (257 atoms): 1,986 s on 32 vCPUs (Intel Xeon 6975P-C).", "r²SCAN saddle search and search for lower states, in the DFT code (257 atoms): 1,157 s on 32 vCPUs (AMD EPYC 9755).", "r²SCAN saddle searches and searches for lower states under strain, in the DFT code (257 atoms): 4,207 s on 32 vCPUs (Intel Xeon 6975P-C).", "HSE06 relaxation and search for lower states of the perfect supercell, in the DFT code (256 atoms): 56 s on one H200.", "HSE06 relaxation and search for lower states, in the DFT code (257 atoms): 58 s on one H100.", "HSE06 saddle search and search for lower states, in the DFT code (257 atoms): 78 s on one H100.", "PBEsol relaxation and search for lower states of the perfect supercell, in the DFT code (256 atoms): 196 s on 16 vCPUs (AMD EPYC).", "PBEsol relaxation and search for lower states, in the DFT code (257 atoms): 340 s on 16 vCPUs (AMD EPYC 9755).", "PBEsol saddle search and search for lower states, in the DFT code (257 atoms): 461 s on 16 vCPUs (AMD EPYC 9755)."]}